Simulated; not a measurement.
{"formula": "Y2NiIn3", "space_group": "Pmm2", "property": "orbital make-up of the electronic states", "method": {"name": "r²SCAN, with Löwdin's projections of the states", "program": "our DFT code", "known_error": "In our tests on 61 crystals, our DFT code and VASP agreed within 0.05 eV on a centre and 1 point on a share nine times in ten, but another choice of orbitals often changes a share by 10 to 60% of itself, and typically moves a centre by 0.1 eV, or by 0.3 for an early metal's d and 0.7 for a metal's p."}, "notes": ["Our DFT code projects the states on free atoms' orbitals, made orthogonal by Löwdin's method, and our own script averages over energy, so counts and shares are approximate.", "A shell's centre is the mean energy of the middle 80% of its filled states, over all its element's atoms, and its marks are the means around their 10% and 90% points. Its count includes its share of the bonds, so a formally empty shell has one too.", "Energies are from the Fermi level, and states are counted down to −12 eV, or −17 for Y 4d, In 5s and In 5p. A shell may have gaps between its marks, so its centre is a mean and needn't be a level. Weight in a distant band can pull a mark far out, and the centre too.", "Densities of states are of both spins, and are converged to about 5%, except beside narrow peaks and in dips. Those at the Fermi level are averaged over about 0.1 eV, so beside a steep edge they take in its tail.", "The rest of the states lies in shells that aren't named, such as most elements' outer s, or in no orbital, as between the atoms. Most metals' empty p shells aren't projected on, so their neighbours' counts and shares take in part of that weight.", "The d shell of Y is wide enough to take in part of the neighbours' states, so its weight in the filled states and at the Fermi level can be too high.", "These states are calculated without spin–orbit coupling, which would split In 5p."], "values": {"filled_shells": {"Y 4d": {"electrons_per_atom": 2.1, "centre_eV": -2.15, "lower_mark_eV": -5.9, "upper_mark_eV": -0.4}, "Ni 3d": {"electrons_per_atom": 8.9, "centre_eV": -1.57, "lower_mark_eV": -2.3, "upper_mark_eV": -0.8}, "In 5s": {"electrons_per_atom": 1.1, "centre_eV": -6.19, "lower_mark_eV": -8.2, "upper_mark_eV": -2.8}, "In 5p": {"electrons_per_atom": 2.3, "centre_eV": -2.65, "lower_mark_eV": -6.3, "upper_mark_eV": -0.7}}, "states_at_the_fermi_level_per_eV_per_atom": 0.55, "mean_states_per_eV_per_atom_in_ranges_from_the_fermi_level": {"−1.5 to 0 eV": 0.86, "−0.3 to 0 eV": 0.47, "0 to 0.3 eV": 0.63, "0 to 1.5 eV": 0.49}, "shares_at_the_fermi_level_percent": {"Y 4d": 47, "In 5p": 27, "Ni 3d": 18, "In 5s": 2, "the rest": 6}, "states_at_the_fermi_level_per_eV_per_atom_of_its_element": {"Y 4d": 0.77, "Ni 3d": 0.6, "In 5s": 0.024, "In 5p": 0.29}}, "structure": {"cell": {"a": 3.668, "b": 4.683, "c": 8.131}, "sites": [["Y", "1a", 0, 0, 0], ["Y", "1b", 0, 0.5, 0.4473], ["Ni", "1c", 0.5, 0, 0.2872], ["In", "1c", 0.5, 0, 0.6067], ["In", "1d", 0.5, 0.5, 0.1464], ["In", "1d", 0.5, 0.5, 0.7994]], "relaxed_in": "r²SCAN", "starting_structure": "a calculated one from the Alexandria database"}, "ground_state": {"method": "r²SCAN", "program": "our DFT code", "energy_above_hull_meV_per_atom": 87, "magnetic_order": "none"}, "notes_on_the_results": {"notes": ["Within 1.5 eV of the Fermi level the density of states, per eV and atom and averaged over about 0.1 eV, is highest (2.48) at the lower end of that range. Within 1.5 eV of the Fermi level it is lowest (0.40) at +1.40 eV."]}, "run_times": {"this_property": ["Our DFT code, r²SCAN single point with density of states (6 atoms, 400 k-points, 2,016-point k-mesh for the density of states): 79 s on 16 vCPUs (Intel Xeon)."]}}